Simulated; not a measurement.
{"film": "amorphous In–Zn oxide (In:Zn = 1:2)", "defect": "one H in an oxygen vacancy", "method": "Plane-wave PAW DFT in VASP 6.6.1, with the potentials In_d, Ga_d_GW, Zn, O and H, at 450 eV, in a periodic amorphous cell of about 72 metal atoms, made self-consistent at the one k-point (¼, ¼, ¼). Each run begins with a rough one in PBEsol, which in a charged cell gives a BRMIX warning, as it starts from neutral atoms. Every run is a single point at a structure that r²SCAN relaxed in our DFT code, in a cell that a learned potential had quenched. A defect's structure is a minimum from a search about one site. It needn't be the lowest there, nor its charge the stable one. The cell has one defect for about 100 O, and a uniform background cancels any charge. Its O are matched to the perfect film's by the least movement, which also names any vacant site, and a distance from the defect is from the nearest of that site and its H. r²SCAN and LAK are meta-GGAs, and HSE06 is a screened hybrid. A shift is a core electron's binding energy, as XPS sees it, less its element's mean in the perfect cell. An initial-state shift has no hole, and is that of the depth of r²SCAN's 1s level, for the metals too. A shift with the hole comes from the cost in total energy of taking an electron from one atom's O 1s, In 3d, Ga 2p or Zn 2p shell and out of the cell, while the valence electrons relax, without spin, and the atoms and the other core electrons are held. That cost less the 1s level's depth is set against its mean over eight O, or two atoms of that metal, drawn at random from the perfect cell, and the difference is added to the initial-state shift. A defect's cell is aligned with the perfect one on the levels of the half of the atoms that lie furthest from the defect. The atoms described are any hydroxyl's O, the nearest metal to any H on metal and, where electrons are trapped, the nearby metal or pair of metals whose spheres gain most s electrons in r²SCAN. Beside an H, those must also match the metals that hold the electrons in our DFT code. If that leaves no O or no metal, the most changed one is added, which is that within 4 Å whose 1s level the defect moves most, up or down. In, Ga and Zn count as bonded to O within 2.65, 2.35 and 2.5 Å, and to H within 2.45, 2.2 and 2.25, and H to O within 1.3.", "film's_making": "The film is modelled by 7 cubic, periodic and stoichiometric cells of 156 atoms, with no surface and no hydrogen of their own. A learned potential cooled each from a melt, at 10 K/ps from 1,900 to 700 K, at no pressure. 1 more of this film's cells was dropped for beginning to crystallise. r²SCAN relaxed the cells to zero pressure, though a cube keeps a shear stress of about 1 GPa, and aged them: it put a vacancy (neutral, and +2) or a proton at each O, or a hydride beside each metal atom, relaxed, undid that and relaxed again, and kept any form that was over 0.04 eV lower with no O–O or metal–metal bond. A wider search can still find lower ones. A sputtered or ALD film isn't made so, and its structure may differ.", "known_errors": "An initial-state shift can have the wrong sign beside a defect: in our first 450 or so defects, r²SCAN's hole added 0.4 to 1.0 eV at a hydroxyl, and took 0.3 to 1.0 eV from a metal with trapped electrons, 0.2 ± 0.1 from a hydride's metal and 0.1 ± 0.2 from an O beside a vacancy. Beside a charged defect that was alone, with no free carriers, the shifts would be roughly 0.2 eV higher for each positive charge and lower for each negative one, which can be 100% of them, and that isn't added. The few drawn atoms leave the zero of the shifts with a hole unsure by about 0.04 eV, or 8% of a shift of 0.5 eV. In five defects' cells, a cutoff of 600 eV or four k-points moved r²SCAN's shifts by at most 0.01 eV, or 2% of their mean size. Between gases, such shifts were within about 5% of those of PySCF with all electrons, though each metal had only two or three gases. No larger cell was tried, and no second code has repeated a film.", "lab_check": "Against hydroxyls' measured O 1s shifts in eight crystalline hydroxides and oxyhydroxides, r²SCAN's were 14% (0.16 eV) off on average, mostly too small, which passes our bar of 25%. LAK's and HSE06's were 12% off. In amorphous InGaZnO₄, ZnGa₂O₄ and ZnAl₂O₄, seven separations of O 1s from a metal's line, less the same in that metal's own oxide, were 92% (0.23 eV) off in r²SCAN, which misses that bar, though the sources themselves scatter by 0.1 to 0.3 eV. The shifts of metal–metal bonds in GaSe and InSe had the right sign and were 33% too small, but are too few for a test. No shift at a vacancy or a hydride was checked.", "series": "XPS shifts: single H atoms in oxygen vacancies in amorphous In–Zn oxide (In:Zn = 1:2)", "cell": {"name": "cell 6, site 117", "atoms_with_no_defect": "In24 Zn48 O84", "side_Å": 12.61, "film's_density_g/cm³": 6.17}, "charge": "+1", "hydrogen_is": "H on metal", "metals_about_the_vacant_site_in_the_perfect_film": "In2Zn2", "atoms_within_4_Å_of_the_defect_or_described_below,_by_their_numbers_in_this_cell,_xyz_in_Å": "the vacant site: 0.25 -0.20 -0.12; H 155: 0.00 0.00 0.00; Zn 53: -1.68 0.13 0.03; In 17: 1.20 0.56 1.60; Zn 64: 0.76 1.28 -1.57; In 15: 0.81 -2.63 -0.04; O 84: 2.27 1.34 -0.06; O 73: 1.73 -1.57 1.61; O 152: 0.38 -2.14 -2.14; O 98: -2.35 -1.44 -0.97; Zn 66: -1.14 -1.06 -2.54; O 82: -2.35 -0.57 1.73; O 72: -2.24 1.87 -0.64; O 89: -0.64 0.79 -2.81; O 88: 0.19 2.49 1.70; O 110: -0.77 -2.79 1.42; O 104: 0.31 3.12 -1.04; O 116: 2.27 0.76 -2.78; O 153: 0.12 0.33 3.48; In 18: 2.52 -1.35 -2.62; O 93: 2.73 -2.66 -1.02; In 13: -1.07 -1.34 3.20; In 16: -1.24 3.40 0.45; Zn 56: 1.76 3.33 0.33; Zn 50: -1.83 2.38 -2.53; In 6: -2.80 -2.64 0.79", "atoms": [{"line": "O 1s of atom 73", "is": "the most changed O within 4 Å", "neighbours_(and_how_many_O_each_metal_has)": "In at 2.10 Å (5 O), In at 2.16 Å (5 O), In at 2.20 Å (5 O), In at 2.62 Å (6 O)", "from_the_defect_Å": 2.66, "in_the_perfect_film": "In at 2.09 Å (5 O), In at 2.22 Å (6 O), In at 2.29 Å (6 O), In at 2.31 Å (6 O)", "moved_from_there_Å": 0.25, "initial-state_shift_in_r²SCAN_eV": 0.18, "of_which_the_change_from_the_perfect_film_eV": 0.27, "shift_with_the_hole_eV": {"r²SCAN": -0.06, "LAK": -0.04, "HSE06": -0.03}}, {"line": "Zn 2p of atom 53", "is": "the nearest metal to an H on metal", "neighbours": "O at 1.94, 1.95 and 1.97 Å; H at 1.69 Å; nearest metal Zn at 2.88 Å", "from_the_defect_Å": 1.69, "in_the_perfect_film": "O at 1.96, 1.96, 1.99 and 1.99 Å; nearest metal Zn at 2.91 Å", "moved_from_there_Å": 0.05, "initial-state_shift_in_r²SCAN_eV": 0.63, "of_which_the_change_from_the_perfect_film_eV": 0.62, "shift_with_the_hole_eV": {"r²SCAN": 0.24, "LAK": 0.22, "HSE06": 0.23}}], "other_atoms_within_4_Å": {"columns": "the atom (and its neighbours), its distance from the defect in Å, its initial-state shift in r²SCAN, and the change in that from the perfect film, in eV", "rows": ["In 17 (5 O and 1 H, was 6 O) 2.08 0.09 0.28", "Zn 64 (4 O and 1 H, was 4 O) 2.13 0.14 0.35", "In 15 (5 O, was 6 O) 2.50 0.24 0.26", "O 84 (In2Zn2) 2.53 -0.09 0.05", "O 152 (In2Zn2) 2.81 0.12 0.26", "O 98 (In2Zn2) 2.92 -0.12 0.02", "Zn 66 (4 O) 2.93 -0.20 0.06", "O 82 (In2Zn2) 2.97 -0.01 0.04", "O 72 (InZn3) 2.98 0.20 -0.07", "O 89 (Zn4) 2.99 -0.18 0.11", "O 88 (In2Zn2) 3.02 -0.12 0.03", "O 110 (In3Zn) 3.19 -0.45 0.09", "O 104 (InZn3) 3.31 -0.23 -0.16", "O 116 (In2Zn2) 3.48 0.25 -0.18", "O 153 (In3Zn) 3.49 0.01 0.10", "In 18 (5 O) 3.57 -0.22 0.01", "O 93 (In3) 3.61 -0.47 0.01", "In 13 (5 O) 3.63 0.00 0.05", "In 16 (5 O) 3.65 -0.03 -0.09", "Zn 56 (5 O) 3.78 -0.21 0.03", "Zn 50 (4 O) 3.93 0.06 -0.08", "In 6 (6 O) 3.93 -0.14 -0.01"]}, "initial-state_shifts_in_r²SCAN_of_the_cell's_83_O": {"mean_change_from_the_perfect_film_of_the_13_within_4_Å_eV": 0.04, "greatest_eV": {"here": 0.57, "at_the_same_sites_in_the_perfect_film": 0.61}, "number_over_+0.8_eV": {"here": 0, "at_the_same_sites_in_the_perfect_film": 0}}, "rough_addition_to_the_shifts_beside_the_defect_if_it_were_alone,_with_no_background_or_free_carriers,_as_a_point_charge_in_the_film's_calculated_static_permittivity_eV": 0.19, "mean_seconds_for_one_hole_on_16_vCPUs,_with_the_last_two_starting_from_r²SCAN's_orbitals": {"the start in PBEsol": 181, "r²SCAN": 338, "LAK": 488, "HSE06": 1728}, "run_times": ["r²SCAN ground state, with core levels and field gradients, in VASP, 2 runs (156 atoms): 397 to 464 s each on 16 vCPUs (AMD EPYC, Intel Xeon).", "single points with a core hole in r²SCAN, then LAK, then HSE06, in VASP, 2 runs (156 atoms): 2,566 to 2,908 s each on 16 vCPUs (AMD EPYC, Intel Xeon).", "LAK ground state, with core levels and field gradients, in VASP (156 atoms): 814 s on 16 vCPUs (AMD EPYC).", "HSE06 ground state, with core levels and field gradients, in VASP (156 atoms): 2,474 s on 16 vCPUs (AMD EPYC)."]}